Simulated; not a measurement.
{"material": "amorphous Al₀.₆Si₀.₄O₁.₇ on InAlAs₂", "family": "amorphous insulators on silicon, germanium and other cubic channels", "design": {"channel": "InAlAs2", "host": "Al", "guest": "Si", "share": 0.4, "nitrogen": 0}, "what": "one cell of amorphous Al₀.₆Si₀.₄O₁.₇", "formula": "Al26O73Si17", "method": "Quenched from the melt with the learned potential PET-MAD, which also gave the vibrations, and relaxed with its cell in r²SCAN (our DFT code). The gap with vibrations is from one snapshot, so its difference from the gap at rest is noisy. A gap is at Γ. It passes over one filled level for every 20 anions, and up to as many empty ones that are spread over fewer than ten atoms. The optical permittivity is from r²SCAN in VASP.", "check_against_measurements": {"summary": "This method failed its check, against internal photoemission from one group on 12 channels and photoemission from seven groups on silicon. Between channels, a change in the insulator's conduction edge over the channel's valence edge was 0.68 eV off (root mean square), where 0.5 was allowed and predicting no change gives 0.70. A change of insulator was 0.69 eV off for electrons, against 0.64, and 0.87 for holes, against 0.92. Without silica, both were about twice as far off as predicting no change. Against internal photoemission, the conduction edges of insulators other than silica lay 0.5 eV too low on silicon, on average, and 0.5 eV too high on germanium. Barriers for holes were 0.7 eV too high on average, and Al₂O₃'s and HfO₂'s on silicon 0.9 to 2.3 eV too high. Nine of the alloy channels weren't compared, SiGe among them. The channel's gap, which the barrier for electrons subtracts, is unchecked, as are the density, the permittivity and the bonds.", "properties": {}}, "caveats": ["By our own rule, a cell is partly crystallised if its cations' strongest Bragg peak is over half a perfect crystal's. Glassy ones have 0.15 to 0.4 of it, and some lie between.", "The hybrid's gaps of these glasses can miss those of real films by about 2 eV either way. Silica's is 9.9 eV against a measured 8.9 (Afanas'ev and Stesmans, 2000)."], "quench_ps": 13.8, "partly_crystallised": false, "density_g_cm3": 2.575, "optical_permittivity_zz": 2.414, "gap_ev": {"r2scan": 4.845, "hse06": 5.95, "dielectric_dependent_pbe0": 8.392, "dielectric_dependent_pbe0_with_vibrations": 8.117}, "cations": {"Al": {"anions_around": 4.308, "median_bond_angstrom": 1.793}, "Si": {"anions_around": 4.0, "median_bond_angstrom": 1.623}}, "largest_force_left_ev_angstrom": 0.033, "structure_from_learned_potential": {"lattice_angstrom": [[11.563, 0.0, 0.0], [0.0, 11.563, 0.0], [0.0, 0.0, 11.563]], "sites_fractional": [["Al", 0.6254, 0.2949, 0.4038], ["O", 0.3918, 0.9923, 0.9697], ["O", 0.834, 0.5646, 0.902], ["O", 0.1908, 0.1742, 0.5629], ["O", 0.4323, 0.663, 0.7722], ["O", 0.3456, 0.7974, 0.3872], ["Al", 0.1132, 0.9834, 0.7766], ["Al", 0.0209, 0.4577, 0.3714], ["O", 0.1075, 0.3573, 0.4388], ["Si", 0.7969, 0.4572, 0.2553], ["O", 0.3252, 0.3269, 0.4904], ["O", 0.8597, 0.3227, 0.9198], ["Si", 0.3102, 0.043, 0.0885], ["Si", 0.2907, 0.705, 0.127], ["O", 0.5118, 0.417, 0.4181], ["O", 0.6292, 0.3045, 0.018], ["O", 0.5826, 0.8856, 0.0774], ["Si", 0.0926, 0.9368, 0.1833], ["O", 0.7083, 0.1689, 0.4107], ["O", 0.1663, 0.9639, 0.6176], ["Al", 0.3925, 0.4472, 0.1468], ["Al", 0.1412, 0.4457, 0.7802], ["O", 0.9127, 0.9327, 0.5274], ["O", 0.1573, 0.9274, 0.3112], ["Al", 0.8617, 0.4385, 0.8291], ["Al", 0.5247, 0.8012, 0.2505], ["O", 0.922, 0.4016, 0.2757], ["O", 0.8156, 0.9517, 0.094], ["O", 0.1385, 0.7642, 0.4651], ["O", 0.1938, 0.5736, 0.8569], ["O", 0.7452, 0.8877, 0.6915], ["O", 0.2333, 0.7413, 0.0078], ["O", 0.3888, 0.043, 0.202], ["O", 0.7652, 0.4368, 0.7012], ["Al", 0.6826, 0.8092, 0.8066], ["Si", 0.4268, 0.7095, 0.6412], ["O", 0.2005, 0.9577, 0.0946], ["O", 0.8054, 0.1224, 0.6276], ["O", 0.968, 0.9888, 0.769], ["Al", 0.9427, 0.7031, 0.2163], ["Al", 0.0185, 0.6819, 0.4278], ["O", 0.7017, 0.3899, 0.3236], ["Si", 0.4034, 0.3344, 0.3795], ["O", 0.9161, 0.7755, 0.3614], ["O", 0.9936, 0.4797, 0.743], ["O", 0.8495, 0.6942, 0.096], ["Si", 0.5379, 0.9553, 0.9665], ["Al", 0.2541, 0.4935, 0.9707], ["O", 0.597, 0.0797, 0.9541], ["O", 0.6368, 0.2604, 0.7899], ["Al", 0.7305, 0.8306, 0.0925], ["Al", 0.5314, 0.5658, 0.4549], ["Al", 0.6522, 0.892, 0.57], ["Si", 0.9886, 0.5884, 0.6462], ["O", 0.6387, 0.281, 0.5706], ["Al", 0.7336, 0.5865, 0.642], ["O", 0.9935, 0.5506, 0.5064], ["O", 0.5147, 0.9248, 0.3586], ["Si", 0.8703, 0.6862, 0.9557], ["Al", 0.421, 0.8797, 0.4836], ["Al", 0.868, 0.9886, 0.6631], ["O", 0.2909, 0.5589, 0.1064], ["Al", 0.1729, 0.8042, 0.6327], ["O", 0.8402, 0.9935, 0.3123], ["O", 0.6568, 0.6669, 0.7477], ["O", 0.7641, 0.7829, 0.9326], ["O", 0.5372, 0.4757, 0.1545], ["O", 0.6066, 0.0345, 0.5597], ["O", 0.4166, 0.7507, 0.1555], ["O", 0.8214, 0.1743, 0.1426], ["O", 0.0968, 0.6714, 0.663], ["O", 0.4273, 0.6044, 0.5528], ["O", 0.5571, 0.8798, 0.8508], ["O", 0.4091, 0.2076, 0.8717], ["O", 0.9981, 0.7172, 0.9174], ["O", 0.3662, 0.0556, 0.6828], ["Si", 0.8522, 0.8967, 0.41], ["O", 0.3653, 0.3911, 0.006], ["Si", 0.6972, 0.1406, 0.5456], ["Si", 0.6433, 0.3551, 0.6936], ["Si", 0.2157, 0.8057, 0.3491], ["O", 0.2706, 0.1726, 0.0629], ["O", 0.0087, 0.0481, 0.177], ["O", 0.0321, 0.5994, 0.3004], ["Si", 0.2675, 0.0591, 0.5841], ["O", 0.5467, 0.6729, 0.3484], ["O", 0.7285, 0.8298, 0.4497], ["O", 0.6779, 0.5925, 0.5017], ["O", 0.3403, 0.3753, 0.2649], ["O", 0.8003, 0.5939, 0.2906], ["O", 0.6816, 0.7827, 0.2311], ["O", 0.1799, 0.3664, 0.9062], ["O", 0.2098, 0.7176, 0.2407], ["O", 0.5519, 0.4593, 0.7019], ["Al", 0.2893, 0.2653, 0.9508], ["Al", 0.7915, 0.2821, 0.045], ["O", 0.1998, 0.0857, 0.8446], ["O", 0.3234, 0.7999, 0.6124], ["Si", 0.1947, 0.3131, 0.5375], ["O", 0.5928, 0.52, 0.9401], ["Al", 0.561, 0.2149, 0.908], ["O", 0.7593, 0.4364, 0.1128], ["Al", 0.1445, 0.7247, 0.8888], ["Al", 0.3469, 0.0712, 0.8298], ["Si", 0.8668, 0.0462, 0.1796], ["Al", 0.5492, 0.572, 0.8055], ["O", 0.8675, 0.6514, 0.6536], ["O", 0.1873, 0.3852, 0.6556], ["O", 0.0241, 0.8189, 0.1622], ["O", 0.524, 0.8101, 0.5845], ["Al", 0.4419, 0.06, 0.34], ["O", 0.1667, 0.8376, 0.7896], ["O", 0.3479, 0.0217, 0.4688], ["Si", 0.6239, 0.4448, 0.0522], ["Al", 0.7006, 0.6927, 0.3592], ["O", 0.4817, 0.2134, 0.3627]]}, "structure_after_r2scan": {"lattice_angstrom": [[12.056, 0.014, -0.168], [0.014, 11.243, 0.031], [-0.168, 0.031, 11.168]], "sites_fractional": [["Al", 0.5911, 0.2954, 0.3912], ["O", 0.3889, 0.9923, 0.9672], ["O", 0.838, 0.5565, 0.906], ["O", 0.2189, 0.1941, 0.5714], ["O", 0.4182, 0.6142, 0.798], ["O", 0.3476, 0.8158, 0.4419], ["Al", 0.1042, 0.009, 0.7544], ["Al", 0.0163, 0.4519, 0.3684], ["O", 0.1069, 0.3451, 0.4199], ["Si", 0.7897, 0.435, 0.2725], ["O", 0.3172, 0.3645, 0.4715], ["O", 0.8614, 0.3076, 0.9248], ["Si", 0.3153, 0.0657, 0.0832], ["Si", 0.3006, 0.731, 0.1143], ["O", 0.506, 0.4323, 0.4055], ["O", 0.634, 0.2825, 0.0159], ["O", 0.5896, 0.9078, 0.1002], ["Si", 0.1101, 0.9561, 0.1961], ["O", 0.6117, 0.1315, 0.3901], ["O", 0.1753, 0.9741, 0.5983], ["Al", 0.405, 0.4743, 0.1202], ["Al", 0.1402, 0.4706, 0.768], ["O", 0.9146, 0.9013, 0.5532], ["O", 0.1909, 0.941, 0.3158], ["Al", 0.8654, 0.4275, 0.8325], ["Al", 0.5336, 0.8154, 0.2391], ["O", 0.916, 0.394, 0.2769], ["O", 0.8371, 0.9381, 0.113], ["O", 0.1482, 0.7684, 0.4605], ["O", 0.1837, 0.6075, 0.8382], ["O", 0.7373, 0.8776, 0.719], ["O", 0.2212, 0.7795, 0.008], ["O", 0.401, 0.0553, 0.1916], ["O", 0.7669, 0.4173, 0.6971], ["Al", 0.6761, 0.7887, 0.8334], ["Si", 0.407, 0.6947, 0.6604], ["O", 0.1964, 0.0027, 0.0963], ["O", 0.7723, 0.0843, 0.5842], ["O", 0.9649, 0.039, 0.7521], ["Al", 0.9782, 0.7115, 0.2238], ["Al", 0.0309, 0.6763, 0.4517], ["O", 0.7124, 0.3434, 0.3392], ["Si", 0.3888, 0.3682, 0.3562], ["O", 0.9232, 0.7658, 0.3698], ["O", 0.99, 0.4789, 0.7476], ["O", 0.8852, 0.6621, 0.1177], ["Si", 0.5253, 0.9413, 0.9743], ["Al", 0.3107, 0.5438, 0.9028], ["O", 0.5913, 0.0535, 0.9265], ["O", 0.654, 0.2302, 0.7813], ["Al", 0.7289, 0.8423, 0.105], ["Al", 0.5149, 0.5796, 0.4586], ["Al", 0.6471, 0.8569, 0.5934], ["Si", 0.9619, 0.5802, 0.6402], ["O", 0.6255, 0.2602, 0.5585], ["Al", 0.7185, 0.5702, 0.6498], ["O", 0.9683, 0.5299, 0.5028], ["O", 0.5142, 0.9276, 0.3502], ["Si", 0.8764, 0.674, 0.9745], ["Al", 0.4492, 0.912, 0.4936], ["Al", 0.8572, 0.9835, 0.6691], ["O", 0.3265, 0.5955, 0.0591], ["Al", 0.1633, 0.8095, 0.6266], ["O", 0.8396, 0.9893, 0.3376], ["O", 0.644, 0.653, 0.7573], ["O", 0.7623, 0.7676, 0.9627], ["O", 0.5435, 0.4566, 0.1613], ["O", 0.5771, 0.9959, 0.5675], ["O", 0.4202, 0.7884, 0.1378], ["O", 0.8231, 0.1645, 0.1583], ["O", 0.0547, 0.683, 0.6221], ["O", 0.4169, 0.5917, 0.5651], ["O", 0.5461, 0.8342, 0.8818], ["O", 0.4233, 0.2083, 0.8516], ["O", 0.9871, 0.7253, 0.9202], ["O", 0.3724, 0.0324, 0.6783], ["Si", 0.8528, 0.8776, 0.4284], ["O", 0.4057, 0.4221, 0.9695], ["Si", 0.6533, 0.1102, 0.5284], ["Si", 0.6516, 0.333, 0.6871], ["Si", 0.2384, 0.8124, 0.3611], ["O", 0.2972, 0.2012, 0.0429], ["O", 0.0121, 0.0533, 0.2111], ["O", 0.0491, 0.5986, 0.3123], ["Si", 0.28, 0.0661, 0.5733], ["O", 0.5368, 0.6833, 0.345], ["O", 0.7284, 0.8163, 0.4645], ["O", 0.6546, 0.595, 0.5118], ["O", 0.332, 0.4276, 0.2411], ["O", 0.7727, 0.5681, 0.3138], ["O", 0.6845, 0.7733, 0.2337], ["O", 0.2284, 0.3982, 0.8694], ["O", 0.2472, 0.7219, 0.2476], ["O", 0.5632, 0.4386, 0.7032], ["Al", 0.3245, 0.2959, 0.9277], ["Al", 0.7942, 0.2699, 0.0516], ["O", 0.2055, 0.0937, 0.8265], ["O", 0.295, 0.7623, 0.672], ["Si", 0.1985, 0.3308, 0.5249], ["O", 0.6161, 0.5108, 0.9488], ["Al", 0.568, 0.1984, 0.896], ["O", 0.7555, 0.4154, 0.1236], ["Al", 0.1259, 0.7475, 0.8923], ["Al", 0.3455, 0.0717, 0.8235], ["Si", 0.877, 0.0403, 0.2036], ["Al", 0.5508, 0.5458, 0.8163], ["O", 0.845, 0.6385, 0.6586], ["O", 0.1752, 0.4212, 0.6311], ["O", 0.0534, 0.8293, 0.1726], ["O", 0.5068, 0.7967, 0.612], ["Al", 0.4634, 0.0798, 0.33], ["O", 0.1228, 0.8531, 0.776], ["O", 0.3675, 0.0506, 0.4606], ["Si", 0.6283, 0.4239, 0.0604], ["Al", 0.6886, 0.6803, 0.3648], ["O", 0.4535, 0.2435, 0.3298]]}, "run_times": ["r²SCAN and HSE06 on the channel's crystal in our DFT code (8 atoms): 322 s on 16 vCPUs (Intel Xeon).", "melt, quench and vibrations of the glass with PET-MAD, 6 runs (116 atoms): 2,317 to 2,415 s each on 4 vCPUs (AMD EPYC).", "r²SCAN relaxation of the glass in our DFT code, 6 runs (116 atoms): 118 to 211 s each on 16 vCPUs (AMD EPYC, Intel Xeon).", "levels of the glass in our DFT code, once with HSE06 and twice with dielectric-dependent PBE0, 6 runs (116 atoms): 167 to 314 s each on 16 vCPUs (AMD EPYC, Intel Xeon).", "melt and quench of the insulator on the channel with PET-MAD, 10 runs (262 atoms): 750 to 1,568 s each on 16 vCPUs (AMD EPYC, Intel Xeon).", "r²SCAN relaxation of the stack in our DFT code, 10 runs (262 atoms): 195 to 377 s each on 16 vCPUs (AMD EPYC, Intel Xeon)."]}